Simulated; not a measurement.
{"formula": "Ca2OsN4", "space_group": "P2_1", "property": "refractive index and optical absorption", "method": {"name": "r²SCAN by independent particles, moved to HSE06's gap, without excitons, local fields, phonons or spin–orbit coupling", "program": "dft", "known_error": "In our tests on 54 crystals with direct gaps over 1.2 eV, it missed the refractive index measured below the gap by 3% on average, while Abbe numbers were about a quarter too high, and absorption near the edge was often only half the measured."}, "notes": ["If p, d or f levels of Os form a band edge, spin–orbit coupling mixes them, which can brighten a weak or forbidden transition, though not one that parity forbids, and can shrink the spread between polarisations.", "If this gap lies between the filled and the empty d levels of Os, excitations within that shell can absorb light far below it.", "The onsets share the error of HSE06's gap. In our tests on 13 compounds of Ru, Rh or Os without moments, to which it gave under 2.3 eV, HSE06's gap was always wider than the measured one, by 0.35 eV on average.", "Coordinates of k are in the reciprocal axes of the conventional cell.", "The remaining notes are on the crystal's structure and ground state.", "The gap in r²SCAN is typically 20 to 30% too narrow, by our tests."], "structure": {"cell": {"a": 5.735, "b": 5.977, "c": 6.741, "beta": 107.05}, "sites": [["Ca", "2a", 0.1968, 0, 0.0269], ["Ca", "2a", 0.2839, 0.8919, 0.569], ["Os", "2a", 0.2555, 0.4401, 0.797], ["N", "2a", 0.0625, 0.2027, 0.7091], ["N", "2a", 0.0639, 0.6783, 0.7831], ["N", "2a", 0.4245, 0.3884, 0.0567], ["N", "2a", 0.4637, 0.4897, 0.6503]], "relaxed_in": "r²SCAN", "starting_structure": "a guess, made by putting other elements into another crystal's structure, and relaxing or resizing it with learned potentials"}, "values": {"refractive_index_at_long_wavelengths": 2.42, "electronic_permittivity": 5.87, "refractive_index_at_589_nm": 2.61, "refractive_index_at_589_nm_by_polarisation": {"at 11° from c": 2.59, "along b": 2.61, "at 28° from a": 2.64}, "birefringence_at_long_wavelengths": 0.039, "birefringence_at_589_nm": 0.047, "abbe_number": null, "onset_of_direct_absorption_at_1_per_μm_eV": 2.72, "onset_above_band_gap_eV": 0.13, "onset_of_direct_absorption_at_10_per_μm_eV": 3.33, "direct_absorption_at_589_nm_per_μm": 0, "efficiency_of_an_ideal_solar_cell_0.5_μm_thick_by_direct_absorption_percent": 7.9}, "ground_state": {"method": "r²SCAN", "program": "dft", "energy_above_hull_meV_per_atom": 0, "magnetic_order": "none"}, "notes_on_the_results": {"notes": ["Every transition is moved up by 0.67 eV, which makes the least direct gap 2.68 eV, as in HSE06. The band gap in HSE06 is 2.59 eV, and without phonons nothing is absorbed between the two.", "The transition across r²SCAN's least direct gap, at a point near k = (0.06, 0, 0.03), is weak: its Kane energy 2|p|²/m is 0.17 eV, as a mean over polarisations. The first transition at that point whose mean Kane energy is 1 eV or more lies 3.04 eV higher.", "Some polarisation reaches 1 per μm at 2.69 eV, and at 3.18 eV all of them do, a spread of 0.49 eV. The first polarisation lies along b and the last at 28° from a, 90° apart.", "Up to 10 eV, the mean ε₂, smoothed by 0.1 eV, has peaks of 7.9 at 4.0 eV, 6.3 at 5.5 eV and 8.4 at 8.0 eV.", "The mean index rises by 0.2010 from 656 to 486 nm, for an Abbe number of 8.0, which doesn't count, since the crystal absorbs at or near those wavelengths.", "Sunlight (AM1.5G) offers 5.1 mA/cm² above the band gap of 2.59 eV, of which a film 500 nm thick on a mirror, with no reflection at its front, absorbs 3.7 by direct transitions. With only the radiative loss of a perfect absorber with that gap, a film's efficiency would be 7.9%."]}, "run_times": {"this_property": ["HSE06 single point with band energies (14 atoms, 40 k-points, bands at 6 k-points): 24 s on 16 vCPUs (Intel Xeon).", "r²SCAN single point with independent-particle optics (14 atoms, 72 k-points, 132 bands, k·p interpolation between the k-points): 2.5 min on 4 vCPUs (Intel Xeon).", "r²SCAN single point with independent-particle optics (14 atoms, 72 k-points, 1 k-point for the optics, 52 empty bands): 86 s on 4 vCPUs (Intel Xeon).", "Together these used 22 vCPU-minutes."]}}